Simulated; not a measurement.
{"formula": "Sc3Sn4", "space_group": "Cmcm", "property": "optical response and colour of a metal", "method": {"name": "r²SCAN", "program": "dft", "known_error": "In our tests on 21 metals, its reflectance near 633 nm missed the measured one by 4 percentage points in the median, but by 19 to 28 in copper, TiN and AuAl₂, and in an earlier test by 38 in VN."}, "notes": ["The spectrum is that of independent particles, without local fields or spin–orbit coupling. The free electrons' damping isn't calculated, but taken as 0.1 eV. The transitions between bands are smeared by 0.1 eV, and their lifetimes, which would smooth peaks and dips, are left out.", "A reflectance is a flat surface's at normal incidence, and the colour is that of its mirror reflection in daylight. They and ε are means over polarisations. The film is free-standing and has that mean ε, and the sunlight is AM1.5G. The sphere is far smaller than the wavelength, and a value for a range is a mean over photon energy. The dip is the lowest clear local minimum from 390 to 750 nm, and its place is only rough.", "The lowest plasmon is taken as the first energy at which ε₁ rises through zero with an ε₂ under 2, or under 5 if that zero is sharp. The strongest peak of energy loss can lie far higher. Over 8 eV ε₁ often grazes zero, so the plasmon can be many eV wide, and another zero could have counted. Its energy hasn't been tested against measurement."], "structure": {"cell": {"a": 4.156, "b": 10.904, "c": 14.966}, "sites": [["Sc", "4c", 0, 0.0859, 0.25], ["Sc", "8f", 0, 0.3449, 0.0976], ["Sn", "4a", 0, 0, 0], ["Sn", "4c", 0, 0.8206, 0.25], ["Sn", "8f", 0, 0.362, 0.6089]], "relaxed_in": "r²SCAN", "starting_structure": "a guess, made by putting other elements into a structure that a learned potential had relaxed, and scaling its cell"}, "values": {"unscreened_plasma_energy_of_free_electrons_eV": 2.88, "least_unscreened_plasma_energy_over_polarisations_eV": 2.55, "polarisation_of_plasmon_and_onset": "along a", "lowest_plasmon_eV": 14.27, "interband_onset_eV": null, "reflectance_percent": {"450 nm": 50, "550 nm": 49, "633 nm": 50, "650 nm": 50}, "permittivity_at_633_nm": {"ε1": 3.0, "ε2": 19}, "dip_in_reflectance": {"wavelength_nm": 550, "reflectance_percent": 49}, "interband_ε2": {"0.5 eV": 42, "0.75 eV": 37, "1 eV": 40, "1.25 eV": 35, "1.5 eV": 27, "2 eV": 19, "3 eV": 17, "5 eV": 9.1}, "colour_CIELAB": {"L*": 76, "a*": 0, "b*": -1, "C*": 1}, "sunlight_absorbed_by_an_opaque_piece_percent": 45, "daylight_through_a_10_nm_film_percent": 24, "width_of_hyperbolic_range_eV": 0.0, "absorption_of_a_small_sphere_in_water_um2_per_um3": {"400 to 700 nm": 13, "700 to 1350 nm": 4.8}, "mean_interband_ε2_from_800_to_2500_nm": 37}, "ground_state": {"method": "r²SCAN", "program": "dft", "energy_above_hull_meV_per_atom": 73, "magnetic_order": "none"}, "notes_on_the_results": {"notes": ["The free electrons' plasma energy is 2.88 eV (3.1 along a, 2.6 along b and 2.9 along c). The plasmon is given for light polarised along a, where the crystal conducts best. That polarisation's ε₁ first rises through zero at 0.53 eV, but with an ε₂ of 32 that is too damped to count as a plasmon. The lowest zero that is sharp, or has little loss, is the plasmon at 14.27 eV.", "Up to 8 eV, the mean ε₂ of the transitions between bands has a local peak of 44 at 0.6 eV. For light polarised along a, the ε₂ of the transitions between bands is already over 1 at 0.3 eV, the lowest energy that is looked at, so no onset is given. A clear window, in which it stays under 1 just above the plasmon, is looked for only where the plasmon lies under 5 eV.", "At 633 nm, depending on the polarisation, it reflects 46% along a, 48% along b and 55% along c, a contrast of 9 points.", "The absorption of a small sphere of it in water has no strong, clear peak between 0.5 and 5 eV, but rises to 54 μm² per μm³ by 5 eV. The sphere's plasmon needs ε₁ near −3.5 and a small ε₂.", "From 2.56 eV to 3.51 eV, ε₁ is negative for one polarisation and positive for another, and that is the widest of several such stretches. But to count as hyperbolic it has to be larger in size than ε₂ in both, and no such range is 0.05 eV wide. Within that stretch it comes nearest at 3.12 eV, where ε is 2.3 + 18i along a, −0.16 + 16i along b and −0.66 + 15i along c."]}, "run_times": {"this_property": ["r²SCAN single point with independent-particle optics (14 atoms, 192 k-points, 216 bands, k·p interpolation between the k-points): 4.2 min on 4 vCPUs (AMD EPYC)."]}}